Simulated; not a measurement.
{"formula": "Zr6AuBi", "space_group": "I4/mmm", "property": "a calculation that gave no result", "of": {"calculation": "a Mössbauer calculation", "settings": {"element": "Au"}}, "method": {"name": "a Mössbauer calculation, for the crystal as relaxed in r²SCAN", "program": "dft"}, "notes": ["The remaining notes are on the crystal's structure and ground state.", "r²SCAN can give a metal moments that are too large, or that the real one lacks, and can choose the wrong order."], "caution": "The crystal's structure or ground state is in some doubt; see the notes after the results.", "structure": {"cell": {"a": 5.227, "c": 13.154}, "sites": [["Zr", "4e", 0, 0, 0.244], ["Zr", "8g", 0, 0.5, 0.1228], ["Au", "2a", 0, 0, 0], ["Bi", "2b", 0, 0, 0.5]], "relaxed_in": "r²SCAN", "starting_structure": "a calculated one from the Alexandria database"}, "ground_state": {"method": "r²SCAN", "program": "dft", "energy_above_hull_meV_per_atom": 115, "magnetic_order": "antiferromagnetic"}, "notes_on_the_results": {"notes": ["The electrons settled in another state when they were calculated again.", "The remaining notes are on the crystal's structure and ground state.", "Another structure of this formula, one from Alexandria in space group Pm-3, lies 96 meV per atom below the crystal."]}, "run_times": {"this_calculation": ["r²SCAN single point with electric field gradients, 2 runs (16 atoms, 576 k-points, spin-polarised, 800 eV cutoff): 3.1 to 5.0 min each on 16 vCPUs."]}}